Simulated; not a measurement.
{"formula": "ScInS2", "space_group": "R-3m", "property": "large polarons", "method": {"name": "r²SCAN, by Fröhlich's model and Feynman's solution of it, from the band masses, the Born charges and the vibrations at Γ", "program": "dft", "known_error": "In our tests on six simple semiconductors and halides, the electrons' coupling lay within 20% of the value that follows from measurements in five (listed by Devreese, arXiv:cond-mat/0004497) and was half of it in CuCl (whose measured phonon we took from memory), and holes, edges of d or f bands and compounds of Pb, Bi or Po weren't tested."}, "notes": ["Spin–orbit coupling is left out. Where an edge is made of the levels of In, other than s levels, it can change that carrier's mass severalfold, and the other values change with the mass.", "Masses are in electron masses, at the polar phonons' energy from each band edge, and α is the Fröhlich coupling. The model leaves out short-range forces, which can trap a carrier whatever its α.", "Here k is in the reciprocal vectors of the cell that is given."], "caution": "Some of these results are doubtful; see the notes after them.", "values": {"electron_frohlich_coupling": 2.06, "electron_polaron_binding_meV": 53, "electron_polaron_mass_m_e": 1.3, "hole_frohlich_coupling": 1.31, "hole_polaron_binding_meV": 34, "hole_polaron_mass_m_e": 0.4, "mean_longitudinal_polar_phonon_meV": 25}, "structure": {"cell": {"a": 3.753, "c": 22.289}, "sites": [["Sc", "3a", 0, 0, 0], ["In", "3b", 0, 0, 0.5], ["S", "6c", 0, 0, 0.2691]], "relaxed_in": "r²SCAN", "starting_structure": "a calculated one from the Alexandria database"}, "ground_state": {"method": "r²SCAN", "program": "dft", "energy_above_hull_meV_per_atom": 49, "magnetic_order": "none"}, "notes_on_the_results": {"notes": ["ε∞ is 9.53 and ε₀ is 69.3, and 1/ε∞ − 1/ε₀, as a mean over directions, is 0.0892. The longitudinal polar modes that screen most lie between 9 and 44 meV. One mean stands for them only roughly.", "Electrons, at the zone-boundary point k = (0, 0.5, 1): the conductivity mass is 0.86, and α uses ⟨√m⟩² = 0.89. Summed over the polar modes, α is 2.06, and with a mean phonon of 25 meV the length √(ħ/2mω) is 13.1 Å. The polaron is bound by 53.1 meV, and its mass is 1.3.", "Holes, at the zone-boundary point k = (0, 0, 1.5): the conductivity mass is 0.30, and α uses ⟨√m⟩² = 0.36. Summed over the polar modes, α is 1.31, and with a mean phonon of 25 meV the length √(ħ/2mω) is 20.5 Å. The polaron is bound by 33.6 meV, and its mass is 0.40. With the band's anisotropy, the coupling is taken to add to the polaron's mass as α = 1.64 would in a round band. By direction and band, the masses run from about 0.14 to 0.70 or more, so one mass stands for them only roughly.", "With so narrow a calculated gap, ε∞ and a light band's mass can be far off, and the polarons' values with them.", "The remaining notes are on the crystal's structure and ground state.", "Another structure of this formula, one built by analogy with a form of TlScS₂, in space group P6_3/mmc, lies 7 meV per atom below the crystal.", "At its size, the gap in r²SCAN is typically 20 to 40% too narrow, by our tests, and can be under half the real one."]}, "run_times": {"this_property": ["r²SCAN DFPT Γ-point phonons, permittivity and Born charges with their ground state (4 atoms, 196 k-points, further k-points of its own for the field's response): 45 s on 4 vCPUs (Intel Xeon).", "r²SCAN DFPT Γ-point phonons with their ground state (4 atoms, 722 k-points): 26 s on 16 vCPUs (Intel Xeon).", "r²SCAN single point with band energies, 2 runs (4 atoms, 256 k-points): 6 s (bands at 98 k-points) and 6 s (bands at 56 k-points) on 4 vCPUs (Intel Xeon).", "Together these used 11 vCPU-minutes."]}}